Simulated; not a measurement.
{"formula": "CaMgGe", "space_group": "Pnma", "property": "spin–orbit splittings at the band edges", "method": {"name": "r²SCAN with spin–orbit coupling", "program": "dft", "known_error": "In our tests on 11 semiconductors with no atom heavier than tellurium, r²SCAN's split-off energies were typically 5% under the measured ones (in Carrier and Wei, arXiv:cond-mat/0403409), while its gaps are usually too narrow, and its spin splittings have had only one test against measurement (Sakano et al., arXiv:1205.3005)."}, "notes": ["The bands, and so the gap, were made self-consistent with spin–orbit coupling, with no atom moved.", "The crystal has an inversion, which with time reversal keeps every level twofold, so no band's spins are split.", "Coordinates of k are in the reciprocal axes of the conventional cell."], "caution": "Some of these results are doubtful; see the notes after them.", "values": {"r²SCAN_gap_without_the_coupling_eV": 0.2, "r²SCAN_gap_with_the_coupling_eV": 0.17, "valence_top_at": "Γ", "conduction_bottom_at": "zone-boundary point k = (0, 0.5, 0.5)", "valence_spin_splitting_meV": 0, "valence_spin_splitting_coefficient_α_eV_Å": 0, "conduction_spin_splitting_meV": 0, "conduction_spin_splitting_coefficient_α_eV_Å": 0}, "structure": {"cell": {"a": 7.5, "b": 4.439, "c": 8.332}, "sites": [["Ca", "4c", 0.0198, 0.25, 0.1804], ["Mg", "4c", 0.1425, 0.25, 0.5632], ["Ge", "4c", 0.2691, 0.25, 0.8854]], "relaxed_in": "r²SCAN", "starting_structure": "a calculated one from the Materials Project"}, "ground_state": {"method": "r²SCAN", "program": "dft", "energy_above_hull_meV_per_atom": 0, "magnetic_order": "none"}, "notes_on_the_results": {"notes": ["Without the coupling, the valence edge at Γ has three levels within 340 meV. With it, the second pair of levels there lies 137 meV lower than the first, and the third 395 meV lower. The closest fit to one threefold level has a split-off energy of 171 meV. That doesn't count as a value, since levels so far apart may be unrelated, and fit by chance.", "Without the coupling, the conduction edge isn't a threefold level that lies clear of the other bands, so it gets no split-off energy.", "The remaining notes are on the crystal's structure and ground state.", "Learned potentials relaxed some other structures of this formula and put them higher, and DFT didn't calculate them, so one may still be lower.", "In r²SCAN, a gap as narrow as this crystal's is often half the real one, or less."]}, "run_times": {"this_property": ["r²SCAN+SOC single point with band energies (12 atoms, 54 k-points, with a search for the band edges): 3.0 min on 16 vCPUs (AMD EPYC)."]}}